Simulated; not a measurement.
{"film": "amorphous In–Ga oxide (In:Ga = 1:2)", "defect": "one added F", "series": "Added F atoms in amorphous In–Ga oxide (In:Ga = 1:2), from site to site", "method": "Plane-wave PAW DFT in our DFT code, at the one k-point (¼, ¼, ¼) and at the film's own fixed lattice. r²SCAN found the structures, with the middle of a smooth cutoff at 330 eV in the searches and then at 540 eV. HSE06, DD-PBE0 and HISS are single points at those structures, at 510 eV. DD-PBE0 has 1/ε∞ = 0.284 of exact exchange, by the film's calculated ε∞, and HISS is a double range-separated hybrid. An even number of electrons was relaxed without spin, and then tested for a lower magnetic state in r²SCAN, but not in the hybrids. \"HSE06, relaxed\" is no single point, but has each structure converged again in HSE06. At each charge DFT relaxed starting structures about the site. Where a first round of those gave a form of the wanted sort, with an even number of electrons, a learned potential proposed more. The lowest form of that sort was taken, which needn't be the lowest in the cell. Where hops were searched, it then settled, step by step, into any lower minimum that it reaches with its charge kept, either over less than 0.2 eV or, if that minimum is no hop away, by a way no higher than its lowest hop. The film wasn't annealed about it. Only the ion F⁻ was searched, between the film's atoms or in the place of an O that it pushes out. The first starts lay within about 3.5 Å of the chosen O, and were followed wherever they relaxed to. A formation energy has the Fermi level at the same method's conduction edge, counts F from ½F₂ at rest, and has Kumagai and Oba's correction for a charge's images. The edges are from a 2×2×2 mesh through Γ. Electrons that spread over more than a quarter of the atoms are the band's, and give no value. Atoms' charges and spins, lengths and harmonic wavenumbers are r²SCAN's, the last with all but the defect's own atoms held. A free energy adds the ideal gases, those atoms' modes and an O₂'s spin states, less the chosen O's three modes for each O of the film that those atoms include or replace, and no other change in the film's vibrations or edges. To see whether the glass itself had relaxed, each of r²SCAN's forms was undone and relaxed, which can miss a gain. A form one hop away wasn't, and may include one. It's the end of a hop that was recorded, and others may end lower. In, Ga and Zn count as bonded to O, F or N within 2.65, 2.35 and 2.5 Å, and to Cl within 0.35 more. Two anions are bonded within 2.1 Å, or 2.3 with Cl. A metal's count of O leaves out an added O₂. Its bond to O is broken or made if it passes that length by 0.15 Å on both sides. Coordinates are in Å from the middle of the defect's anions, or from the O that has most of a lone hole, as are a form's distances to the chosen site and to other forms. The film's change leaves out any atom that is added or taken out, with its bonds.", "film's_making": "The film is modelled by 8 cubic, periodic and stoichiometric cells of 180 atoms, with no surface and no hydrogen of their own. A learned potential cooled each from a melt, at 10 K/ps from 1,900 to 700 K, at no pressure. r²SCAN relaxed the cells to zero pressure, though a cube keeps a shear stress of about 1 GPa, and aged them: it put a vacancy (neutral, and +2) or a proton at each O, or a hydride beside each metal atom, relaxed, undid that and relaxed again, and kept any form that was over 0.04 eV lower with no O–O or metal–metal bond. A wider search can still find lower ones. A sputtered or ALD film isn't made so, and its structure may differ.", "known_errors": "At 30 sites of ten such defects in three compositions, r²SCAN's search was repeated with up to twice the starts and other random shakes. Of their 55 forms, 51 kept their energy within 0.05 eV. The other four differed by 0.3 to 0.5 eV (20 to 35% of r²SCAN's mean gap), two each way, so a search can miss a lower form. In cells four times as large, relaxed again in r²SCAN at the lower cutoff and with no new search, 55 formation energies moved by 0.13 eV, and 39 levels by 0.12 (root mean squares; both about 9% of that gap). Those of charged added O, of two holes and of two trapped electrons moved by up to 0.5. At the same structures, 16 r²SCAN levels differed in VASP by 0.04 eV, and 47 formation energies by 0.08 (root mean squares; 3 and 6% of that gap).", "lab_check": "No energy or level of this defect in an amorphous film was compared with a measurement, so those and their trends with composition are unchecked. In crystals, the enthalpies of making ZnF₂ and GaF₃ from their metals' oxides and F₂, with O₂ given off, were compared with measured ones, at 298 K and with r²SCAN's harmonic modes. HSE06's were 2.5% off (0.05 eV for each F; a root mean square), within our bar of 0.2 eV, r²SCAN's and DD-PBE0's 3%, and HISS's 6%. HSE06's gap of amorphous InGaZnO₄ is 21% under measured ones, and DD-PBE0's and HISS's are 8 to 9% over.", "cell": {"atoms": "In24 Ga48 O108", "side_Å": 13.07, "film's_density_g/cm³": 5.82}, "site": "cell 6, site 160, an O that was chosen at random, apart from its cell's others", "cell's_gap_eV": {"r²SCAN": 1.98, "HSE06": 3.03, "DD-PBE0": 4.06, "HISS": 4.0, "HSE06, relaxed": 3.09}, "calculated_static_permittivity_in_the_correction": 12.8, "charges": [{"charge": "−1", "starting_structures": "45", "it_is": "a fluoride ion", "its_anions": [{"atom": "F", "its_metals_(and_how_many_O_each_has)": "Ga at 1.95 Å (4 O)", "Bader_charge_e": -0.81}], "from_the_chosen_site_Å": 6.71, "film's_change": {"furthest_move": "O by 1.45 Å", "move_over_0.5_Å": "6 O, 1 In and 3 Ga", "bonds_broken": "1 In–O and 4 Ga–O", "bonds_made": "4 In–O and 4 Ga–O"}, "atoms_within_3.5_Å_xyz": "F 0.00 0.00 0.00; Ga 1.07 0.73 -1.46; Ga -0.90 -1.67 -1.40; Ga -1.00 0.92 2.01; O 0.49 -0.81 -2.35; O -0.52 1.75 -1.99; O -0.76 2.47 0.89; O -0.21 -2.72 -0.10; O 2.06 -0.90 1.59; O 1.77 2.08 -0.42; Ga 1.44 -2.31 0.60; O -0.72 -0.91 2.62; O -2.66 0.47 1.35; O -2.56 -0.82 -1.45; Ga -1.57 2.57 -0.72; O 0.75 1.31 2.82; In 1.32 2.79 1.51; Ga -3.42 0.26 -0.29", "its_own_atoms'_wavenumbers_cm⁻¹": [378, 267, 196], "formation_energy_eV": {"r²SCAN": -2.86, "HSE06": -2.78, "DD-PBE0": -3.3, "HISS": -3.48, "HSE06, relaxed": -2.81}, "of_which_the_images'_correction_in_r²SCAN_eV": 0.08, "to_add_for_a_free_energy_eV": {"against": "1 bar of F₂"}}], "notes": ["At charge −1, this is the form into which it settled while its hops were searched, 0.20 eV under the first search's lowest in r²SCAN.", "At charge −1, the film doesn't go back once the defect is undone, but in r²SCAN stays 0.23 eV over where it began."], "note_on_the_runs": "A run of rough relaxations has up to four, with the time of all and the steps of the longest.", "run_times": ["rough r²SCAN relaxations of a search, in our DFT code, 17 runs (180 to 181 atoms): 115 to 1,374 s each on 4 vCPUs (AMD EPYC, AMD EPYC 9755, Intel Xeon).", "relaxations with a learned potential, and not DFT (181 atoms): 4 s on one shared H100.", "r²SCAN relaxation and single point, in our DFT code, 4 runs (180 to 181 atoms): 191 to 351 s each on 8 vCPUs (AMD EPYC, AMD EPYC 9755).", "single points in HSE06, DD-PBE0, HISS, with the search for lower states, in our DFT code, 2 runs (181 atoms): 40 s each on one H100.", "HSE06 relaxation and single point, in our DFT code, 3 runs (180 to 181 atoms): 24 to 29 s each on one H100.", "r²SCAN force constants by finite differences, in our DFT code, 3 runs (180 to 181 atoms): 281 to 426 s each on 8 vCPUs (AMD EPYC, AMD EPYC 9755, Intel Xeon).", "the molecule F₂ in each method, with its modes, in our DFT code (2 atoms): 392 s on 8 vCPUs (Intel Xeon).", "single points in HSE06, DD-PBE0, HISS, with the search for lower states, in our DFT code (180 atoms): 1,153 s on 16 vCPUs (Intel Xeon).", "single points in r²SCAN, HSE06, DD-PBE0, HISS, with the search for lower states, in our DFT code (180 atoms): 3,346 s on 32 vCPUs (AMD EPYC).", "single points in HSE06, with the search for lower states, in our DFT code (180 atoms): 42 s on one H100."]}